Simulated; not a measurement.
{"formula": "NiGeSe", "space_group": "P2_1/c", "property": "Bader charges", "method": {"name": "r²SCAN, with Bader's analysis of the density", "program": "our DFT code", "known_error": "In our tests on over 100 crystals, our DFT code's and VASP's mean charges of an element differed by 0.01 e in the median, and by about 0.3 e at most, in perchlorates, where our DFT code's match a calculation with all the electrons."}, "notes": ["A Bader charge is not an oxidation state: in a salt it's usually smaller, and in an alloy it also counts how the atoms share the space.", "Our own script averages the atoms' charges, and gives any maximum of the density on a bond between two like atoms of a non-metal or metalloid to those atoms.", "Electrons between the atoms, as in an electride, count as an atom's unless the density has a maximum there."], "values": {"mean_charges_e": {"Ni": 0.05, "Ge": 0.45, "Se": -0.5}, "mean_basin_volumes_Å3": {"Ni": 12.3, "Ge": 16.5, "Se": 21.3}}, "structure": {"cell": {"a": 6.016, "b": 5.801, "c": 5.95, "beta": 105.34}, "sites": [["Ni", "4e", 0.2496, 0.0049, 0.2413], ["Ge", "4e", 0.365, 0.1301, 0.6363], ["Se", "4e", 0.154, 0.6299, 0.3441]], "relaxed_in": "r²SCAN", "starting_structure": "a calculated one from the Open Quantum Materials Database"}, "ground_state": {"method": "r²SCAN", "program": "our DFT code", "energy_above_hull_meV_per_atom": 0, "magnetic_order": "none"}, "run_times": {"this_property": ["Our DFT code, r²SCAN single point with Bader charges (12 atoms, 490 k-points): 26 s on 16 vCPUs (Intel Xeon)."]}}